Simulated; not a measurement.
{"formula": "V3Ru2Pt3", "space_group": "Immm", "property": "Mössbauer parameters", "of": {"nucleus": "99Ru"}, "method": {"name": "r²SCAN", "program": "dft", "known_error": "In our tests its isomer shifts missed 11 measured ones by 0.06 mm/s on average, of a range of 1.9."}, "notes": ["The parameters are for atoms at rest. Velocities are for the γ ray of 89.4 keV. The coupling is eQVzz, for the excited level's tabulated quadrupole moment Q of +231 mb (Stone, IAEA, INDC(NDS)-0833, 2021).", "The hyperfine field rests on the calculated magnetic order, leaves out its orbital and dipolar parts, which can be as large, and isn't given as a value. In our tests on two oxides, with parallel spins, it was 0.9 and 2.9 times the measured one.", "The isomer shift is against Ru metal, from the density at the nucleus by a straight line that is fitted to the measured shifts of 11 sites. Four of those are complex ions, which we calculated in salts of our own choice. We haven't compared this nucleus's calculated couplings with measured ones.", "Spin–orbit coupling is left out, which can move the gradients at and beside Pt. In our tests it moved some heavy elements' by next to nothing, and Bi's in Bi₂Se₃ by over half.", "The gradients are those of the magnetic state, whose order, uneven filling of the orbitals or slight distortion can give a site a gradient or an asymmetry that the structure's symmetry forbids.", "The remaining notes are on the crystal's structure and ground state.", "r²SCAN can give a metal moments that are too large, or that the real one lacks, and can choose the wrong order.", "r²SCAN's large moments on V made several metals' volumes over 5% too large in our tests."], "caution": "The crystal's structure or ground state is in some doubt; see the notes after the results.", "values": {"sites": {"Ru": {"isomer_shift_mm_per_s": -0.03, "quadrupole_coupling_mm_per_s": -0.1, "Vzz_1e21_V_per_m2": -1.33, "asymmetry": 0.1, "Vzz_axis": "at 80° to its shortest bond (to V)", "contact_hyperfine_field_T": null}}}, "structure": {"cell": {"a": 3.788, "b": 3.909, "c": 15.322}, "sites": [["V", "2a", 0, 0, 0], ["V", "4j", 0.5, 0, 0.3616], ["Ru", "4i", 0, 0, 0.2537], ["Pt", "2c", 0.5, 0.5, 0], ["Pt", "4j", 0.5, 0, 0.1224]], "relaxed_in": "r²SCAN", "starting_structure": "a calculated one from the Alexandria database"}, "ground_state": {"method": "r²SCAN", "program": "dft", "energy_above_hull_meV_per_atom": 62, "magnetic_order": "antiferromagnetic"}, "notes_on_the_results": {"notes": ["At Ru the calculation gives a contact hyperfine field of size 1.3 T.", "By Löwdin's projections, Ru's d orbitals hold 7.30 electrons, and dxy + dx²−y² − (dxz + dyz)/2 − dz² is +0.04, with z along the axis of Vzz. These counts move charge from anions to cations, so they compare only between sites with like neighbours, and to about 0.03 electron. A positive imbalance makes Vzz more positive, but uneven p orbitals, which aren't counted, often outweigh it.", "The remaining notes are on the crystal's structure and ground state.", "In its magnetic order, a distortion shifts atoms by up to 0.01 Å, which is averaged out in the structure that is given."]}, "run_times": {"this_property": ["r²SCAN single point with electric field gradients, 2 runs (16 atoms, spin-polarised): 1.9 min (400 k-points) and 3.4 min (864 k-points) on 16 vCPUs (AMD EPYC).", "r²SCAN single point (16 atoms, 400 k-points, spin-polarised): 2.5 min on 16 vCPUs (AMD EPYC).", "Together these used 2.1 vCPU-hours."]}}